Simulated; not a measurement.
{"formula": "La2Hf2O5Te2", "space_group": "I4/mmm", "property": "spin–orbit splittings at the band edges", "method": {"name": "r²SCAN with spin–orbit coupling", "program": "dft", "known_error": "In our tests on 11 semiconductors with no atom heavier than tellurium, r²SCAN's split-off energies were typically 5% under the measured ones (in Carrier and Wei, arXiv:cond-mat/0403409), while its gaps are usually too narrow, and its spin splittings have had only one test against measurement (Sakano et al., arXiv:1205.3005)."}, "notes": ["The bands, and so the gap, were made self-consistent with spin–orbit coupling, with no atom moved.", "The crystal has an inversion, which with time reversal keeps every level twofold, so no band's spins are split.", "Coordinates of k are in the reciprocal axes of the conventional cell.", "The remaining notes are on the crystal's structure and ground state.", "The gap in r²SCAN+rVV10 is typically 20 to 30% too narrow, by our tests.", "With spin–orbit coupling a gap in r²SCAN+rVV10 is usually too narrow, so it needn't be nearer the real one than the gap without."], "values": {"r²SCAN_gap_without_the_coupling_eV": 1.64, "r²SCAN_gap_with_the_coupling_eV": 1.37, "valence_top_at": "zone-boundary point k = (0, 0, 1)", "conduction_bottom_at": "zone-boundary point k = (0, 0, 1)", "valence_spin_splitting_meV": 0, "valence_spin_splitting_coefficient_α_eV_Å": 0, "conduction_spin_splitting_meV": 0, "conduction_spin_splitting_coefficient_α_eV_Å": 0}, "structure": {"cell": {"a": 4.088, "c": 26.786}, "sites": [["La", "4e", 0, 0, 0.3509], ["Hf", "4e", 0, 0, 0.0719], ["O", "2a", 0, 0, 0], ["O", "8g", 0, 0.5, 0.0897], ["Te", "4e", 0, 0, 0.1998]], "relaxed_in": "r²SCAN+rVV10", "starting_structure": "a calculated one from the Alexandria database"}, "ground_state": {"method": "r²SCAN+rVV10", "program": "dft", "energy_above_hull_meV_per_atom": 104, "magnetic_order": "none"}, "notes_on_the_results": {"notes": ["Without the coupling, neither edge is a threefold level that lies clear of the other bands, so no split-off energy is given."]}, "run_times": {"this_property": ["r²SCAN single point, 2 runs (11 atoms): 7 s (49 k-points) and 13 s (243 k-points) on 4 vCPUs (AMD EPYC).", "r²SCAN single point with band energies, 2 runs (11 atoms, 49 k-points): 9 s (bands at 3 k-points) and 15 s (bands at 45 k-points) on 4 vCPUs (AMD EPYC).", "r²SCAN+SOC single point with band energies (11 atoms, 49 k-points, with a search for the band edges over many further k-points): 17 s on 16 vCPUs (AMD EPYC).", "Together these used 7.5 vCPU-minutes."]}}